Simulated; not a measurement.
{"material": "amorphous SiO₂/largely crystalline HfO₂ with an oxide layer of 75% Zr and 25% Ti", "family": "dipole layers between amorphous silica and largely crystalline hafnia", "design": {"dopant": "Zr", "codopant": "Ti", "share": 25}, "added_cations_1e14_per_cm2": {"Ti": 1.81, "Zr": 5.44}, "method": "Learned potentials made this structure. NEP89 quenched the two films, and PET-MAD relaxed them, and then, with every mass set to 25 u, melted the middle of the stack at 5000 K, held it at 3200 K for 4.5 ps, cooled it to 1400 K in 9 ps and then to 100 K, and relaxed it. r²SCAN at 500 eV (PAW, Γ point, dipole correction) then relaxed it for up to 12 steps, towards 0.12 eV/Å. Atoms tagged 0 stayed where the potentials put them, and those tagged 2 moved as one body. The undoped stacks' and crystalline oxides' values were calculated beforehand in the DFT code, with the same PAW files. A threshold shift is the vacuum step of a blank, which is the same stack with a layer of HfO₂, less this stack's.", "check_against_measurements": "This method missed its check: for six elements, differences between mean shifts were 0.32 V off, where 0.25 was allowed and predicting no change gives 0.44. That supports a large change's direction, and not its size. The other quantities are unchecked. Measured with Ti alone, in other stacks: about +0.25 V for 1 nm of its oxide (Maeng et al., Applied Physics Letters 96, 082905, 2010). No measured shift was compared for Zr.", "limits": "There is no silicon channel, gate metal or fixed charge, and the layer was put at the interface by hand. The potentials have no explicit long-range electrostatics. PET-MAD's energies favour large dipoles more than r²SCAN's do, so it probably exaggerates differences between layers. The slab's free faces can set its gap. The melt's height is fixed by an assumed volume for each oxide, which the added thickness mostly repeats.", "note": "This is one small glass. Its step scatters from glass to glass by 0.6 to 1.2 V, depending on the layer, so only the mean of many is a prediction. A state's shares are as the DFT code divides it among the atoms, and another division would give other shares.", "zero_of_the_shifts": "The blank only adds HfO₂ to HfO₂, which should shift nothing, yet its vacuum step lies 0.26 ± 0.05 V from that of the stack with no layer, for an unknown cause. So the zero of these shifts is unsure by about that much, and those from the blank were mostly more negative than the measured ones. This layer's mean shift is negative from the blank and positive from the stack with no layer, so the calculation doesn't show which way it moves a threshold.", "threshold_shift_of_all_cells_V": {"mean": -0.047, "standard_error": 0.061, "cells": 127, "mean_from_the_stack_with_no_layer": 0.218}, "r2SCAN": {"vacuum_step_hafnia_less_silica_eV": -1.151, "slab_gap_eV": 2.944, "highest_filled_state_shares": {"O": 0.95, "Si": 0.04, "Hf": 0.0, "Zr": 0.01, "Ti": 0.0}, "lowest_empty_state_shares": {"O": 0.18, "Si": 0.0, "Hf": 0.04, "Zr": 0.0, "Ti": 0.79}, "threshold_shift_V": 0.697, "largest_force_left_eV_per_angstrom": 0.128, "dopants": {"Ti": {"effective_coordination_number": 4.06, "oxygen_bond_angstrom": 1.87, "share_of_its_oxygens_on_Si": 0.0, "share_of_its_oxygens_on_Hf": 0.67}, "Zr": {"effective_coordination_number": 5.09, "oxygen_bond_angstrom": 2.093, "share_of_its_oxygens_on_Si": 0.5, "share_of_its_oxygens_on_Hf": 0.35}}, "Si_O_Si_bridges": 42, "oxygens_on_one_Si": 13, "O_O_bonds": 0}, "structure_from_the_learned_potentials": {"cell_angstrom": [10.5, 10.5, 30.0], "elements": "O O Si Si Si O O O Si O O Si O O Si O Si O Si Si O O O O O Si O Si O O O O Si O Si Si O O Si O O O O Si O O O O O O Si O O Si O O O O O O Si O Si O Si Si O O O Si Si O O O O O O O Hf O O Hf O Hf O Hf Hf O Hf O Hf Hf O O Hf O O O Hf O O O O O O Hf O O Hf O O Hf O O Hf O Hf O Hf O Hf Hf Hf O Hf O Hf O O O Hf O O O O O O O O O Hf O O Hf O Zr Ti O Zr O Zr O O O O O Ti Zr O O O O O O O Zr O Zr", "tags": "111000111001100110111010000111100000001000100111101011110011111010111000221111211121221112211211222122211221112111112111122122111212121122111112111111111111111111111111", "positions_angstrom": [[3.717, 8.959, 10.031], [10.46, 1.143, 9.874], [9.845, 6.162, 10.432], [5.177, 0.056, 7.225], [10.236, 8.836, 7.61], [8.065, 0.122, 8.924], [7.895, 8.678, 17.29], [2.044, 10.47, 11.054], [4.906, 1.637, 12.392], [1.141, 4.42, 8.004], [4.697, 5.555, 6.044], [3.125, 3.646, 11.094], [8.836, 2.59, 12.23], [2.021, 5.082, 5.639], [1.091, 3.98, 6.438], [9.488, 4.594, 10.963], [5.819, 8.671, 12.393], [6.965, 6.523, 7.187], [9.36, 10.42, 9.921], [5.575, 4.148, 9.922], [0.735, 6.24, 9.589], [5.476, 10.496, 8.788], [8.478, 6.663, 9.649], [4.266, 1.364, 6.825], [8.49, 2.088, 7.195], [3.159, 6.142, 6.17], [2.283, 10.496, 5.854], [5.063, 9.885, 10.162], [9.859, 6.994, 11.799], [1.883, 2.531, 10.774], [5.357, 5.342, 11.042], [9.384, 10.019, 6.814], [2.674, 8.983, 6.368], [4.204, 9.258, 6.945], [2.622, 1.268, 6.838], [8.585, 3.684, 6.851], [8.774, 4.814, 8.031], [2.877, 6.382, 7.757], [1.59, 1.102, 9.961], [6.706, 0.15, 6.618], [2.934, 7.616, 5.486], [1.292, 8.655, 7.199], [4.196, 8.941, 12.522], [8.154, 0.487, 7.346], [1.854, 2.555, 6.259], [8.859, 10.296, 11.448], [2.881, 4.956, 10.074], [5.049, 4.821, 17.237], [7.053, 3.565, 10.366], [9.471, 7.399, 7.418], [3.94, 1.375, 15.044], [7.084, 4.106, 6.26], [7.283, 4.795, 12.749], [1.04, 1.732, 15.085], [6.192, 8.942, 10.822], [6.226, 7.16, 12.78], [10.009, 3.853, 6.005], [5.543, 4.683, 8.408], [6.458, 1.768, 12.842], [4.163, 3.097, 12.326], [8.104, 3.874, 11.56], [9.242, 7.173, 14.742], [2.915, 9.105, 11.452], [2.164, 1.002, 8.397], [5.8, 5.627, 12.573], [2.068, 5.464, 8.82], [2.14, 4.402, 12.414], [4.8, 0.687, 11.099], [3.932, 0.958, 13.499], [8.352, 6.4, 8.05], [6.032, 5.204, 6.934], [10.206, 9.215, 9.191], [9.388, 3.299, 22.87], [1.882, 10.159, 22.251], [9.99, 1.762, 21.023], [0.211, 8.526, 20.421], [7.539, 3.974, 18.08], [10.14, 6.571, 18.786], [3.324, 8.56, 22.699], [5.298, 8.716, 17.187], [7.639, 4.513, 20.873], [6.777, 10.323, 16.556], [9.966, 8.643, 24.514], [5.808, 3.686, 21.413], [1.912, 1.564, 24.176], [3.093, 1.523, 22.513], [3.602, 1.754, 19.173], [5.079, 5.738, 21.61], [9.061, 2.831, 17.093], [4.141, 3.341, 22.665], [8.699, 1.38, 22.665], [0.51, 0.088, 20.562], [2.005, 1.633, 20.698], [6.823, 4.716, 23.41], [5.908, 10.446, 21.605], [1.56, 6.328, 14.766], [9.778, 6.993, 22.628], [7.225, 7.706, 24.441], [5.95, 6.58, 23.489], [0.159, 1.46, 13.714], [9.893, 10.134, 22.374], [1.517, 3.515, 22.376], [1.993, 8.611, 24.329], [6.896, 1.895, 21.77], [2.425, 0.979, 15.549], [0.639, 6.886, 24.089], [1.736, 6.775, 22.391], [4.583, 1.352, 20.886], [1.18, 6.789, 20.321], [2.407, 5.088, 20.54], [1.905, 4.99, 24.399], [9.088, 8.55, 19.084], [10.224, 5.104, 20.885], [2.814, 10.384, 18.822], [6.116, 7.385, 20.527], [5.028, 1.763, 17.868], [8.732, 5.203, 22.63], [10.013, 3.481, 18.813], [0.908, 3.404, 20.337], [9.784, 4.951, 16.483], [8.723, 5.038, 19.282], [3.036, 5.136, 22.69], [0.524, 3.348, 24.07], [2.512, 5.082, 16.69], [8.395, 8.502, 23.036], [9.908, 1.383, 24.358], [3.729, 8.642, 18.824], [2.258, 6.926, 18.473], [4.74, 3.738, 19.74], [7.392, 10.296, 23.034], [3.552, 5.045, 18.54], [9.929, 5.174, 24.41], [0.128, 9.188, 14.179], [5.409, 8.351, 22.252], [7.45, 6.85, 22.033], [2.996, 8.106, 20.699], [3.954, 6.726, 23.751], [4.32, 10.484, 22.937], [0.179, 8.239, 16.804], [6.971, 6.361, 16.001], [0.847, 6.288, 16.77], [7.779, 8.93, 20.654], [9.823, 10.359, 18.965], [0.7, 10.233, 23.964], [6.732, 9.651, 13.264], [8.453, 5.246, 14.882], [9.515, 8.808, 15.517], [5.325, 9.279, 19.919], [0.378, 3.298, 12.708], [1.534, 3.231, 14.595], [5.968, 3.168, 16.83], [7.729, 3.431, 15.543], [0.033, 1.773, 16.327], [5.271, 0.649, 15.616], [4.7, 5.342, 13.724], [4.225, 2.984, 15.338], [6.413, 7.205, 17.412], [0.522, 7.411, 13.308], [1.893, 8.034, 12.038], [7.506, 6.801, 19.024], [9.937, 4.725, 13.652], [8.273, 10.318, 15.167], [4.922, 6.792, 18.914], [2.315, 3.286, 18.757], [4.363, 3.104, 9.993], [8.1, 0.617, 13.091], [7.597, 1.425, 17.33], [3.004, 4.66, 14.556]]}, "structure_after_r2SCAN": {"cell_angstrom": [10.5, 10.5, 30.0], "elements": "O O Si Si Si O O O Si O O Si O O Si O Si O Si Si O O O O O Si O Si O O O O Si O Si Si O O Si O O O O Si O O O O O O Si O O Si O O O O O O Si O Si O Si Si O O O Si Si O O O O O O O Hf O O Hf O Hf O Hf Hf O Hf O Hf Hf O O Hf O O O Hf O O O O O O Hf O O Hf O O Hf O O Hf O Hf O Hf O Hf Hf Hf O Hf O Hf O O O Hf O O O O O O O O O Hf O O Hf O Zr Ti O Zr O Zr O O O O O Ti Zr O O O O O O O Zr O Zr", "tags": "111000111001100110111010000111100000001000100111101011110011111010111000221111211121221112211211222122211221112111112111122122111212121122111112111111111111111111111111", "positions_angstrom": [[3.7, 8.911, 9.938], [10.468, 1.132, 9.901], [9.859, 6.105, 10.401], [5.177, 0.056, 7.225], [10.236, 8.836, 7.61], [8.065, 0.122, 8.924], [8.004, 8.457, 17.147], [2.059, 10.404, 11.017], [4.937, 1.561, 12.325], [1.141, 4.42, 8.004], [4.697, 5.555, 6.044], [3.164, 3.618, 11.074], [8.9, 2.5, 12.174], [2.021, 5.082, 5.639], [1.091, 3.98, 6.438], [9.535, 4.509, 10.842], [5.819, 8.555, 12.292], [6.965, 6.523, 7.187], [9.359, 10.408, 9.914], [5.625, 4.104, 9.904], [0.759, 6.238, 9.584], [5.476, 10.496, 8.788], [8.491, 6.646, 9.649], [4.266, 1.364, 6.825], [8.49, 2.088, 7.195], [3.159, 6.142, 6.17], [2.283, 10.496, 5.854], [5.064, 9.798, 10.112], [9.882, 6.869, 11.802], [1.92, 2.476, 10.769], [5.421, 5.266, 11.054], [9.384, 10.019, 6.814], [2.674, 8.983, 6.368], [4.204, 9.258, 6.945], [2.622, 1.268, 6.838], [8.585, 3.684, 6.851], [8.774, 4.814, 8.031], [2.877, 6.382, 7.757], [1.599, 1.048, 9.948], [6.706, 0.15, 6.618], [2.934, 7.616, 5.486], [1.292, 8.655, 7.199], [4.196, 8.806, 12.421], [8.154, 0.487, 7.346], [1.854, 2.555, 6.259], [8.863, 10.22, 11.425], [2.913, 4.899, 10.027], [5.264, 4.456, 16.901], [7.1, 3.491, 10.311], [9.471, 7.399, 7.418], [4.063, 0.982, 14.896], [7.084, 4.106, 6.26], [7.425, 4.724, 12.68], [1.209, 1.335, 14.816], [6.165, 8.779, 10.709], [6.264, 7.082, 12.771], [10.009, 3.853, 6.005], [5.543, 4.683, 8.408], [6.462, 1.747, 12.825], [4.143, 3.016, 12.349], [8.191, 3.781, 11.474], [9.388, 6.952, 14.59], [2.911, 9.012, 11.366], [2.164, 1.002, 8.397], [5.926, 5.531, 12.568], [2.068, 5.464, 8.82], [2.207, 4.365, 12.37], [4.872, 0.612, 11.038], [3.92, 0.796, 13.318], [8.352, 6.4, 8.05], [6.032, 5.204, 6.934], [10.206, 9.215, 9.191], [9.848, 2.874, 22.583], [2.342, 9.734, 21.964], [10.5, 1.342, 20.736], [0.626, 8.124, 20.099], [7.811, 3.657, 17.878], [10.561, 6.115, 18.585], [3.784, 8.135, 22.413], [5.441, 8.365, 16.961], [8.052, 4.074, 20.598], [6.794, 10.07, 16.487], [10.426, 8.218, 24.228], [6.225, 3.212, 21.069], [2.373, 1.14, 23.889], [3.554, 1.098, 22.226], [4.0, 1.319, 18.919], [5.517, 5.274, 21.31], [9.33, 2.483, 16.866], [4.602, 2.916, 22.379], [9.159, 0.955, 22.378], [1.021, -0.352, 20.22], [2.487, 1.257, 20.448], [7.283, 4.291, 23.124], [6.399, 10.014, 21.298], [1.772, 6.073, 14.683], [10.239, 6.568, 22.342], [7.685, 7.281, 24.154], [6.41, 6.155, 23.203], [0.294, 1.166, 13.451], [10.353, 9.71, 22.088], [1.977, 3.09, 22.09], [2.454, 8.186, 24.043], [7.37, 1.476, 21.458], [2.544, 0.56, 15.376], [1.099, 6.461, 23.803], [2.196, 6.35, 22.104], [5.066, 0.978, 20.598], [1.568, 6.368, 20.102], [2.837, 4.69, 20.224], [2.365, 4.565, 24.112], [9.534, 8.181, 18.708], [10.645, 4.672, 20.636], [3.023, 9.952, 18.718], [6.54, 6.992, 20.25], [5.446, 1.06, 17.58], [9.192, 4.778, 22.344], [10.343, 3.077, 18.553], [1.275, 2.951, 20.072], [9.99, 4.658, 16.324], [9.094, 4.661, 19.022], [3.496, 4.711, 22.404], [0.984, 2.923, 23.784], [2.651, 4.648, 16.531], [8.855, 8.078, 22.749], [10.368, 0.958, 24.071], [4.042, 8.236, 18.586], [2.609, 6.593, 18.2], [5.183, 3.249, 19.307], [7.852, 9.871, 22.747], [3.848, 4.65, 18.264], [10.389, 4.749, 24.124], [0.429, 8.903, 14.221], [5.869, 7.926, 21.966], [7.906, 6.432, 21.732], [3.42, 7.653, 20.459], [4.414, 6.301, 23.464], [4.78, 10.059, 22.651], [0.132, 7.91, 16.819], [7.169, 6.079, 15.789], [1.084, 5.959, 16.62], [8.117, 8.575, 20.384], [10.199, 10.006, 18.73], [1.16, 9.808, 23.677], [6.706, 9.605, 13.089], [8.642, 4.99, 14.738], [9.628, 8.591, 15.373], [5.684, 8.882, 19.635], [0.503, 3.06, 12.561], [1.723, 2.849, 14.376], [6.27, 2.825, 16.735], [7.918, 3.139, 15.354], [0.178, 1.352, 16.038], [5.341, 0.084, 15.29], [4.894, 5.13, 13.739], [4.406, 2.552, 15.287], [6.695, 6.952, 17.204], [0.684, 7.124, 13.233], [1.911, 7.898, 11.898], [7.92, 6.446, 18.727], [10.151, 4.552, 13.517], [8.341, 10.016, 15.004], [5.299, 6.401, 18.656], [2.709, 2.826, 18.485], [4.417, 3.056, 10.022], [8.074, 0.518, 13.049], [7.878, 1.141, 17.097], [3.211, 4.287, 14.424]]}, "run_times": ["melt and quench of 2 cells with the learned potential PET-MAD, 64 runs (168 atoms): 2,771 to 4,837 s each on 4 vCPUs (AMD EPYC, Intel Xeon).", "r²SCAN relaxation, 128 runs (168 atoms): 106 to 725 s each on 16 vCPUs (AMD EPYC, Intel Xeon).", "HSE06 single point, 4 runs (168 atoms): 511 to 561 s each on 16 vCPUs (AMD EPYC)."]}